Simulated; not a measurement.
{"molecule": "TeMe", "what": "The cross section and rate for the ionisation of methyltellurium by electrons, with its polarisability, in the gas", "formula": "CH3Te", "ligands": {"Me": "methyl"}, "about": "Each species is calculated as one molecule in vacuum, in its lowest form found. Molecules are chosen to fill series, and some have never been made.", "series": ["The ions of MMe, in the gas", "The ions of TeX, in the gas"], "method": {"structure": "The lowest form found of the neutral, a doublet, from starts that the learned potential OrbMol-v2 proposed. It was relaxed in ωB97X-D3(BJ), in PySCF.", "cross_section": "The binary-encounter-Bethe (BEB) model of Kim and Rudd (Phys. Rev. A 50, 3954), a formula with no fitted constant, on the binding and kinetic energies of Hartree–Fock orbitals from PySCF 2.15.1. Those are in def2-TZVP. The level with the largest share (94%) of the orbital that ωB97X-D3(BJ)'s ion lacks is moved to ωB97M-V's vertical ionisation energy, as is any that lies above that, and the others keep Hartree–Fock's energies, which are often too deep. The rates depend strongly on those levels, so they're rougher than the peak. It's the total over all the ions that a collision gives, but leaves out excitation followed by autoionisation. Orbitals of like energies are listed together. Atoms beyond Ne have that basis uncontracted, and SBKJC core potentials, after Huo and Kim (Chem. Phys. Lett. 319, 576). Ionisation from those cores is left out.", "on_G₀W₀'s_levels": "The same sum, on ωB97X-D3(BJ)'s orbitals in that basis, with their binding energies from PySCF's G₀W₀ (density-fitted, by analytic continuation), and with no level moved. Each estimates a band of the photoelectron spectrum, without spin–orbit coupling, though beyond about 20 eV a real band often breaks up into satellites. Levels that DFT puts deeper than 40 eV only keep DFT's energies, and are marked so. A level's make-up is Löwdin's, in the free atoms' orbitals. Each spin has levels of its own, which only roughly stand for the ion's multiplets.", "dipole_and_polarisability": "ωB97M-V without its VV10 term, in PySCF, with all electrons in x2c-TZVPPall and diffuse functions. The polarisability is the electronic part alone, from the dipole in small static fields."}, "checks_against_measurements": ["On 13 measured peak cross sections of main-group molecules (etchants, CO2 and halides of Si, Ga, Ge and Sn), BEB on Hartree–Fock's levels is off by a mean of 1.54 Å² (20.6%), and it misses the limits that were set beforehand (20% in values, 50% in their differences, and 85% of those with the right sign). Its mean signed error is -9.8%, and its largest is 3.71 Å². Its differences between related molecules are 38% off, and 10 of the 11 that are clearly not zero have the right sign. On those 13, BEB on G₀W₀'s levels is off by 22.7%, and misses the limits too. On 7 more (alcohols, oxides of nitrogen and C2H2), which are too few to judge, the two are off by 12.5% and 20.6%, or 16.1% and 19.5% with a rough value for SiMe4.", "The rates, and the cross sections away from the peak, aren't checked.", "On 240 measured photoelectron bands up to 20 eV, of 50 small closed-shell molecules with no metal (matched in order), G₀W₀ is off by a mean of 0.24 eV (1.6%) and at most 1.0 eV, which passes the limit of 3% that was set beforehand. On 58 measured first bands of closed shells, many with heavy atoms, G₀W₀ is off by a mean of 0.15 eV (1.3%) and at most 0.5 eV, which passes the limit of 3% that was set beforehand. Radicals' aren't checked.", "On 16 measured polarisabilities (of hydrides, halides, three metallocenes and OsO4), ωB97M-V is off by a mean of 0.31 Å³ (3.6%), which passes the limit of 6% that was set beforehand, as do its trends. It had no case like this one, so this counts as unchecked."], "vertical_ionisation_energy_eV": {"ωB97M-V": 8.36, "PBE0-D3(BJ)": 8.33, "r²SCAN-D4": 8.3, "B2GP-PLYP-D3(BJ)": 8.29, "CCSD(T)": 8.32}, "Hartree–Fock_orbitals_[binding_eV,kinetic_eV,electrons]": [[7.9, 11.9, 1, "moved to the ionisation energy"], [8.3, 12.1, 1, "moved to the ionisation energy"], [9.9, 13.0, 1], [11.5, 20.6, 2], [15.8, 25.5, 4], [19.3, 13.7, 1], [21.2, 14.7, 1], [26.4, 29.8, 2], [306.1, 436.0, 2]], "BEB_cross_section_Å²": {"10 eV": 0.574, "12 eV": 1.48, "15 eV": 2.85, "20 eV": 4.78, "30 eV": 7.13, "50 eV": 8.47, "70 eV": 8.38, "100 eV": 7.7, "200 eV": 5.65, "500 eV": 3.12, "1000 eV": 1.85}, "its_peak": {"eV": 56, "Å²": 8.52}, "BEB_rate_coefficient_for_Maxwellian_electrons_m³_per_s": {"kT = 2 eV": {"value": 7.1e-16, "with_the_methods'_highest_and_lowest_ionisation_energies": [7.1e-16, 7.3e-16]}, "kT = 3 eV": {"value": 4.1e-15, "with_the_methods'_highest_and_lowest_ionisation_energies": [4.1e-15, 4.2e-15]}, "kT = 5 eV": {"value": 2e-14, "with_the_methods'_highest_and_lowest_ionisation_energies": [2e-14, 2e-14]}, "kT = 10 eV": {"value": 7.9e-14, "with_the_methods'_highest_and_lowest_ionisation_energies": [7.9e-14, 7.9e-14]}}, "on_G₀W₀'s_levels": {"G₀W₀_levels_[binding_eV,kinetic_eV,electrons,make-up]": [[8.0, 12.2, 1, "97% Te 5p"], [8.4, 12.5, 1, "97% Te 5p"], [9.4, 13.2, 1, "96% Te 5p"], [11.2, 21.5, 1, "42% Te 5p, 41% C 2p"], [11.5, 21.5, 1, "42% Te 5p, 42% C 2p"], [14.9, 25.7, 4, "59% C 2p, 35% H 1s"], [17.9, 15.1, 1, "70% Te 5s"], [18.8, 16.5, 1, "67% Te 5s"], [23.2, 29.1, 2, "48% C 2s, 32% H 1s"], [280.1, 435.5, 2, "99% C 1s", "DFT's"]], "BEB_cross_section_Å²": {"8 eV": 0.004, "10 eV": 0.737, "12 eV": 1.71, "15 eV": 3.13, "20 eV": 5.28, "30 eV": 7.81, "50 eV": 9.17, "70 eV": 9.02, "100 eV": 8.26, "200 eV": 6.03, "500 eV": 3.32, "1000 eV": 1.96}, "its_peak": {"eV": 55, "Å²": 9.2}, "BEB_rate_coefficient_for_Maxwellian_electrons_m³_per_s": {"kT = 2 eV": 8.4e-16, "kT = 3 eV": 4.7e-15, "kT = 5 eV": 2.2e-14, "kT = 10 eV": 8.7e-14}, "agreement": "Its first level, at 7.98 eV, is 3% below ωB97M-V's vertical ionisation energy without its spin–orbit shift. Its peak is 8% above that on Hartree–Fock's levels, and its rate at kT = 3 eV is 14% above theirs."}, "in_ωB97M-V": {"dipole_moment_D": 1.21, "mean_polarisability_Å³": 8.17}, "atoms_in_ωB97X-D3(BJ)_Å": "Te 0.000 0.000 0.000; C -0.963 1.299 1.382; H -1.544 2.051 0.852; H -0.230 1.762 2.039; H -1.637 0.681 1.978", "run_times": ["ωB97X-D3(BJ) relaxations of a neutral species, with its vibrations, and its single points in four functionals and with spin–orbit coupling, and its ions at that structure, its Hartree–Fock orbitals and its dipole in small fields, in PySCF (5 atoms): 124 s on 4 vCPUs (AMD EPYC).", "ωB97X-D3(BJ) single points of a neutral and its cation, with the neutral's Hartree–Fock orbitals and G0W0 levels, in PySCF (5 atoms): 19 s on 4 vCPUs (AMD EPYC)."]}